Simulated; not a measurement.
{"formula": "Sc4Rh2PtZn", "space_group": "R-3m", "property": "electric field gradients and quadrupole couplings", "method": {"name": "r²SCAN", "program": "dft", "known_error": "In our tests on 74 crystals, 83 quadrupole couplings of various elements lay typically 10% from the measured ones, and within 25% four times in five, though small ones can be far off."}, "notes": ["Spin–orbit coupling is left out, which can move the gradients at and beside Pt. In our tests it moved some heavy elements' by next to nothing, and Bi's in Bi₂Se₃ by over half."], "caution": "Some of these results are doubtful; see the notes after them.", "values": {"sites": null}, "structure": {"cell": {"a": 4.596, "c": 22.649}, "sites": [["Sc", "6c", 0, 0, 0.1238], ["Sc", "6c", 0, 0, 0.3742], ["Rh", "6c", 0, 0, 0.2496], ["Pt", "3a", 0, 0, 0], ["Zn", "3b", 0, 0, 0.5]], "relaxed_in": "r²SCAN", "starting_structure": "a calculated one from the Alexandria database"}, "ground_state": {"method": "r²SCAN", "program": "dft", "energy_above_hull_meV_per_atom": 29, "magnetic_order": "none"}, "notes_on_the_results": {"notes": ["The gradients are for atoms at rest. Vzz is the tensor's principal value of largest size, in 10²¹ V/m², and η its asymmetry. A site's number counts its element's sites in the structure's order. None is given as a value, since a gradient at Pt didn't settle.", "The gradient at Pt didn't settle, since its Vzz of about +0.43 changes by 0.15 on a coarser mesh of k-points.", "Vzz at other sites: Sc1 −1.39, Sc2 +1.27, Rh −1.19, Zn −0.24.", "At another element's site that isn't called unsure, a coarser mesh of k-points may change the gradient by up to a quarter, or by 0.04 × 10²¹ V/m² where it is small."]}, "run_times": {"this_property": ["r²SCAN single point with electric field gradients (8 atoms, 2,916 k-points, 800 eV cutoff): 36 s on 16 vCPUs (AMD EPYC).", "r²SCAN single point with electric field gradients (8 atoms, 1,372 k-points, 800 eV cutoff): 65 s on 4 vCPUs (AMD EPYC).", "Together these used 14 vCPU-minutes."]}}